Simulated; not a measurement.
{"property": "XPS core-level shifts at a defect", "host": "monoclinic HfO₂", "formula": "HfO2", "space_group": "P2_1/c", "defect": "F on a site of O next to Ti on a site of Hf", "symbol": "F_O–Ti_Hf(+1)", "charge": 1, "series": ["Core-level shifts of F in monoclinic HfO₂", "Core-level shifts of Ti in monoclinic HfO₂", "Core-level shifts of the host's atoms around a guest on a site of O next to Ti on a site of Hf in monoclinic HfO₂"], "method": "Every value is calculated by DFT, and not measured, in the plane-wave PAW program VASP 6.6.1. The cell has 144 sites, on a lattice from r²SCAN in our DFT code, with one mean-value k-point, a cutoff of 410 eV and the PAW files F, Hf_sv_GW, O and Ti_sv. The start is the lowest state of this charge in an earlier search of many sites, shapes and spins, in r²SCAN and HSE06. Its relaxation is in the meta-GGA r²SCAN, as a closed shell. That state's bonds, charges and core levels are used to choose at most three atoms, within 5.5 Å of the defect. On that structure, r²SCAN, the screened hybrid HSE06 and the GGA PBEsol give each one's binding energy as the difference of two total energies (ΔSCF), without and with a whole core hole. Its electron leaves the cell, the valence electrons relax, and the atoms and the other core electrons are held. The hole has no spin, and there is no spin–orbit coupling. Such an energy holds a constant of the PAW file, so only its shift is given, from a reference in the same supercell. Our own code aligns each cell with the perfect one by its far atoms' core levels, and takes out the potential of a charged defect's images, as Kumagai and Oba's point charges (Phys. Rev. B 89, 195205) in the crystal's calculated static permittivity. Bader charges are from critic2, with the smooth valence density summed in the whole density's basins, so they can differ from all-electron ones. The warm-ups start from neutral atoms' density, which in a charged cell draws a harmless warning from VASP's mixer (BRMIX).", "definitions": "A positive shift is to a higher binding energy. It's that between two peaks of one sample, with one Fermi level, in the limit of few defects. A defect that moves the Fermi level also moves all the peaks together, which isn't counted. A charged defect's own potential is counted, with no screening by free carriers or by a nearby defect of the other sign. The initial-state part is from the Kohn–Sham core level in the ground state, and the screening part is the rest, which is negative where the electrons screen the hole better than at the reference. The final state is the one that an SCF with a closed shell reached, and there are no satellites, widths or intensities. Few atoms lie beside a dilute defect, so a shift doesn't show that its peak could be seen. A small v is a vacancy.", "lab_check": "This method missed its lab check, whose mark was a mean miss of 25%. On 36 shifts of a host's atom with one or two known bonds changed, r²SCAN's mean miss was 0.63 eV, or 56% of the measured shifts' mean size (59% in HSE06 and 52% in PBEsol). Of the 34 that were measured at 0.3 eV or more, it gave 33 the right sign and 1 almost no shift, but it gave the smaller shift of Si–H in silicon the wrong sign. All are lines of O, C, Si, Ge or As, so no metal's line was checked, and none was measured at a lone defect in a bulk crystal. They are of the same bond at a surface, at an interface or in a film, where its strain, screening and charge differ. Our shift was too large in 13 of the 14 where our defect was charged (mostly O–H), and too small in 15 of the 22 where it was neutral. On 6 shifts between two forms of a guest, mostly in heavily doped or implanted samples, r²SCAN's mean miss was 2.55 eV (89%), with every sign right. Most of that miss is from two shifts in SiO₂ between forms of opposite charge, which it made about 2.5 times too large.", "known_error": "In our tests in r²SCAN, a cell about twice as large moved 35 shifts at 16 charged defects by a mean 0.02 eV (1.5% of their mean size) and at most 0.08, and 12 shifts at 6 neutral ones by a mean 0.04 eV (6%) and at most 0.15, at a deep defect in silicon. A cutoff of 600 eV with harder PAW files for the light elements moved 20 shifts by a mean 0.01 eV (0.7%). Like atoms' core levels in the perfect cells differ by up to 0.04 eV, and mostly by under 0.01, so a shift of under 0.1 eV means little. Searching 61 defects again, with three times the random moves, found a lower state at 7 of their 183 stable charges (4%).", "notes": ["In our tests on a few gas molecules, this PAW file for Hf, with its frozen core, made Hf 4f shifts from the HfO₂ molecule's line about 0.3 eV (19%) larger than all-electron ΔSCF's in PySCF."], "lines": [{"line": "F 1s", "atom": "F1", "which": "the defect's own F", "neighbours_in_r²SCAN": "1 Ti at 2.14 Å, 2 Hf at 2.18 to 2.27 Å and 6 O at 2.48 to 2.76 Å", "Bader_charge_in_r²SCAN_e": -0.78, "against": "the line of F_O(+1) in the same crystal", "shift_eV": {"r²SCAN": -0.5, "HSE06": -0.47, "PBEsol": -0.49}, "agreement_between_methods": "The three methods agree on the sign. They span 0.03 eV, or 6% of their mean size.", "parts_in_r²SCAN_eV": {"initial_state": -0.38, "screening": -0.12}, "alignment_and_images_included_in_r²SCAN_eV": -0.05, "reference_sites_in_r²SCAN": [{"neighbours": "3 Hf at 2.15 to 2.28 Å and 6 O at 2.48 to 2.77 Å", "Bader_charge_e": -0.79}]}, {"line": "Ti 2p", "atom": "Ti2", "which": "the defect's own Ti", "neighbours_in_r²SCAN": "6 O at 1.89 to 2.27 Å and 1 F at 2.14 Å", "Bader_charge_in_r²SCAN_e": 2.32, "against": "the line of Ti_Hf(0) in the same crystal", "shift_eV": {"r²SCAN": 0.39, "HSE06": 0.39, "PBEsol": 0.38}, "agreement_between_methods": "The three methods agree on the sign. They span 0.01 eV, or 3% of their mean size.", "parts_in_r²SCAN_eV": {"initial_state": 0.38, "screening": 0.01}, "alignment_and_images_included_in_r²SCAN_eV": 0.18, "reference_sites_in_r²SCAN": [{"neighbours": "7 O at 1.89 to 2.31 Å", "Bader_charge_e": 2.32}]}, {"line": "Hf 4f", "atom": "Hf8", "which": "the Hf whose bonds the defect changes most, or one of several such, which is on or near a site of its own, 2.2 Å from the nearest part of the defect", "neighbours_in_r²SCAN": "6 O at 2.03 to 2.21 Å and 1 F at 2.18 Å", "Bader_charge_in_r²SCAN_e": 2.67, "against": "the line of Hf in the perfect crystal", "shift_eV": {"r²SCAN": 0.51, "HSE06": 0.54, "PBEsol": 0.49}, "agreement_between_methods": "The three methods agree on the sign. They span 0.05 eV, or 10% of their mean size.", "parts_in_r²SCAN_eV": {"initial_state": 0.48, "screening": 0.03}, "alignment_and_images_included_in_r²SCAN_eV": 0.13, "reference_sites_in_r²SCAN": [{"neighbours": "7 O at 2.04 to 2.25 Å", "Bader_charge_e": 2.65}]}], "structure_in_r²SCAN": {"shape": "One F lies on a 3-fold site of O, with 1 Ti at 2.14 Å, 2 Hf at 2.18 to 2.27 Å and 7 O at 2.48 to 2.78 Å. One Ti lies on a 7-fold site of Hf, with 6 O at 1.89 to 2.27 Å and 1 F at 2.14 Å. Those two atoms are 2.14 Å apart. The site of O that holds F is of kind 2 of 2, which has 3 Hf at 2.04 to 2.14 Å in the perfect crystal.", "largest_force_eV_per_Å": 0.03, "triplet_above_the_closed_shell_at_this_structure_and_k_point_eV": 3.67, "nearest_and_most_shifted_atoms": {"columns": "atom, x, y and z (Å from the defect's middle), Bader charge (e), and initial-state shift (eV; F 1s, Hf 4f, O 1s and Ti 2p) from its own site in the perfect crystal, or for one of the defect's own atoms from its reference", "rows": ["F1 -0.873 -0.607 -0.132 -0.78 -0.38", "Ti2 0.873 0.607 0.132 +2.32 +0.38", "O3 -0.366 1.865 0.796 -1.21 +0.68", "O4 2.297 1.574 -0.808 -1.28 +0.53", "O5 1.378 -0.879 1.443 -1.30 +0.29", "O6 0.036 1.105 -1.679 -1.25 +0.37", "O7 1.916 1.549 1.718 -1.31 +0.33", "Hf8 -2.198 -2.188 0.586 +2.67 +0.48", "Hf9 -1.704 0.095 -2.119 +2.66 +0.42", "O10 1.824 -1.041 -1.098 -1.32 +0.07", "O11 -3.147 -1.070 -1.066 -1.35 +0.39", "O12 -1.393 -1.430 2.394 -1.29 +0.22", "O13 -0.427 -3.161 0.790 -1.29 +0.24", "O14 -0.535 -1.435 -2.762 -1.29 +0.21", "O15 -2.752 1.578 -0.871 -1.35 +0.25", "Hf16 2.999 3.095 0.545 +2.65 +0.08", "O17 -3.209 -3.642 1.744 -1.34 +0.37"]}, "references": {"F_O(+1)": "One F lies on a 3-fold site of O, with 3 Hf at 2.15 to 2.28 Å and 6 O at 2.48 to 2.77 Å. The site of O that holds F is of kind 2 of 2, which has 3 Hf at 2.04 to 2.14 Å in the perfect crystal.", "Ti_Hf(0)": "One Ti lies on a 7-fold site of Hf, with 7 O at 1.89 to 2.31 Å."}, "primitive_cell_Å": ["5.1136 0.0000 -0.0068", "0.0000 5.1816 0.0000", "-0.8647 0.0000 5.2237"], "supercell_matrix": [[-1, 2, -1], [1, 2, 1], [2, -1, -1]], "nearest_image_Å": 12.4}, "run_times": ["r²SCAN relaxation in VASP, with core levels and a triplet's single point, 2 runs (144 atoms): 769 to 1,288 s each on 16 vCPUs (AMD EPYC).", "r²SCAN relaxation of the perfect cell in VASP, with core levels and Bader charges (144 atoms): 341 s on 16 vCPUs (AMD EPYC).", "r²SCAN relaxation in VASP, with core levels, a triplet's single point and Bader charges (144 atoms): 707 s on 16 vCPUs (AMD EPYC).", "r²SCAN single point in VASP, and its Bader charges in critic2, 4 runs (144 atoms): 247 to 400 s each on 16 vCPUs (AMD EPYC).", "r²SCAN single points without a core hole and with each, in VASP, from a semilocal warm-up, 5 runs (144 atoms): 468 to 2,421 s each on 16 vCPUs (AMD EPYC).", "HSE06 single point without a core hole, in VASP, from a semilocal warm-up, 4 runs (144 atoms): 1,096 to 3,439 s each on 16 vCPUs (AMD EPYC, Intel Xeon).", "HSE06 single point with a core hole, in VASP, from a semilocal warm-up, 8 runs (144 atoms): 1,254 to 13,012 s each on 16 vCPUs (AMD EPYC, Intel Xeon).", "PBEsol single points without a core hole and with each, in VASP, from a semilocal warm-up, 5 runs (144 atoms): 345 to 1,389 s each on 16 vCPUs (AMD EPYC, Intel Xeon).", "PBEsol single point without a core hole, in VASP, from a semilocal warm-up (144 atoms): 222 s on 16 vCPUs (AMD EPYC)."]}